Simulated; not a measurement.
{"material": "amorphous SiO₂/largely crystalline HfO₂ with an oxide layer of 50% Nb and 50% Y", "family": "dipole layers between amorphous silica and largely crystalline hafnia", "design": {"dopant": "Nb", "codopant": "Y", "share": 50}, "added_cations_1e14_per_cm2": {"Nb": 3.63, "Y": 3.63}, "method": "Learned potentials made this structure. NEP89 quenched the two films, and PET-MAD relaxed them, and then, with every mass set to 25 u, melted the middle of the stack at 5000 K, held it at 3200 K for 4.5 ps, cooled it to 1400 K in 9 ps and then to 100 K, and relaxed it. r²SCAN at 500 eV (PAW, Γ point, dipole correction) then relaxed it for up to 12 steps, towards 0.12 eV/Å. Atoms tagged 0 stayed where the potentials put them, and those tagged 2 moved as one body. The undoped stacks' and crystalline oxides' values were calculated beforehand in the DFT code, with the same PAW files. A threshold shift is the vacuum step of a blank, which is the same stack with a layer of HfO₂, less this stack's.", "check_against_measurements": "This method missed its check: for six elements, differences between mean shifts were 0.32 V off, where 0.25 was allowed and predicting no change gives 0.44. That supports a large change's direction, and not its size. The other quantities are unchecked. No measured shift was compared for Nb. Measured with Y alone, in other stacks: −0.14 V for 0.1 nm of its oxide, and −0.22 V for 0.7 nm (Zheng et al., IEEE Transactions on Electron Devices, 2022).", "limits": "There is no silicon channel, gate metal or fixed charge, and the layer was put at the interface by hand. The potentials have no explicit long-range electrostatics. PET-MAD's energies favour large dipoles more than r²SCAN's do, so it probably exaggerates differences between layers. The slab's free faces can set its gap. The melt's height is fixed by an assumed volume for each oxide, which the added thickness mostly repeats.", "note": "This is one small glass. Its step scatters from glass to glass by 0.6 to 1.2 V, depending on the layer, so only the mean of many is a prediction. A state's shares are as the DFT code divides it among the atoms, and another division would give other shares.", "zero_of_the_shifts": "The blank only adds HfO₂ to HfO₂, which should shift nothing, yet its vacuum step lies 0.26 ± 0.05 V from that of the stack with no layer, for an unknown cause. So the zero of these shifts is unsure by about that much, and those from the blank were mostly more negative than the measured ones. This layer's mean shift is negative from the blank and positive from the stack with no layer, so the calculation doesn't show which way it moves a threshold.", "threshold_shift_of_all_cells_V": {"mean": -0.158, "standard_error": 0.061, "cells": 126, "mean_from_the_stack_with_no_layer": 0.104}, "r2SCAN": {"vacuum_step_hafnia_less_silica_eV": -2.344, "slab_gap_eV": 2.858, "highest_filled_state_shares": {"O": 0.96, "Si": 0.03, "Hf": 0.0, "Nb": 0.0, "Y": 0.01}, "lowest_empty_state_shares": {"O": 0.35, "Si": 0.0, "Hf": 0.06, "Nb": 0.58, "Y": 0.01}, "threshold_shift_V": 0.756, "largest_force_left_eV_per_angstrom": 0.454, "dopants": {"Nb": {"effective_coordination_number": 4.29, "oxygen_bond_angstrom": 1.9, "share_of_its_oxygens_on_Si": 0.19, "share_of_its_oxygens_on_Hf": 0.5}, "Y": {"effective_coordination_number": 4.73, "oxygen_bond_angstrom": 2.221, "share_of_its_oxygens_on_Si": 0.39, "share_of_its_oxygens_on_Hf": 0.33}}, "Si_O_Si_bridges": 43, "oxygens_on_one_Si": 10, "O_O_bonds": 0}, "structure_from_the_learned_potentials": {"cell_angstrom": [10.5, 10.5, 30.0], "elements": "O Si O O Si O O O O O O O Si Si O O Si Si O O Si O O O O O O Si Si O Si Si O Si Si Si O Si O O O Si Si O O O O O Si Si O O Si Si O O O O O O Si O O O O Si O O O O Si O O O O Hf O O Hf O O O O O O O Hf O O O O O O Hf O O O O Hf O O O Hf Hf O O Hf Hf O O O O O O O O Hf O Hf O Hf Hf O Hf O Hf O Hf O Hf Hf O Hf O O Hf O Hf Hf O O Hf O Hf O O O O O O Nb O Y Nb O O O O O Y Y Nb O Nb Y O O O", "tags": "111010100010011100000100100111111011000101011111000100100001010010110010122222112211112221212122112212111122211111121222122221212111212122211211111111111111111111111111", "positions_angstrom": [[2.252, 5.263, 10.398], [3.705, 0.002, 12.972], [2.966, 0.747, 11.755], [10.174, 3.996, 5.464], [5.676, 3.037, 11.005], [6.128, 1.006, 5.942], [5.558, 1.554, 10.336], [4.032, 7.667, 8.566], [0.287, 7.834, 7.78], [8.171, 8.088, 8.13], [5.672, 2.802, 12.587], [9.475, 1.37, 5.856], [5.433, 10.312, 6.837], [3.031, 3.973, 9.758], [9.714, 8.814, 10.143], [0.96, 2.154, 12.733], [9.619, 8.668, 8.53], [2.504, 10.096, 7.098], [2.319, 4.42, 5.843], [2.261, 8.677, 6.296], [0.765, 8.012, 6.236], [6.735, 7.103, 10.155], [1.303, 0.606, 6.725], [10.314, 9.224, 5.625], [8.979, 10.35, 12.349], [5.412, 8.695, 6.519], [7.575, 3.194, 5.766], [1.656, 8.214, 13.259], [6.191, 3.518, 13.919], [4.429, 3.909, 10.541], [5.526, 7.599, 11.137], [8.474, 2.918, 10.587], [9.755, 3.828, 10.051], [4.936, 7.294, 7.262], [2.717, 6.538, 11.262], [1.619, 1.622, 11.369], [6.409, 2.52, 8.069], [6.594, 1.3, 9.13], [6.242, 6.45, 7.709], [2.128, 2.667, 10.167], [8.523, 5.543, 8.688], [10.17, 9.838, 11.346], [10.264, 0.127, 6.509], [8.099, 1.508, 9.749], [1.977, 6.695, 12.71], [5.288, 10.472, 12.912], [4.347, 6.515, 11.421], [6.228, 7.799, 12.643], [9.132, 2.937, 6.173], [0.816, 5.0, 6.097], [6.099, 10.469, 8.319], [2.309, 7.904, 10.458], [6.217, 2.586, 6.443], [9.75, 4.507, 8.562], [0.611, 8.965, 12.324], [9.269, 3.171, 7.777], [0.504, 5.069, 7.695], [4.152, 6.164, 6.385], [0.719, 6.55, 5.532], [4.718, 8.94, 10.57], [3.755, 4.588, 6.616], [3.105, 8.971, 13.217], [2.544, 9.824, 8.69], [3.454, 4.271, 8.179], [3.278, 0.618, 14.47], [7.463, 6.754, 8.701], [7.051, 3.755, 10.503], [0.531, 0.568, 10.712], [3.888, 0.28, 6.696], [4.923, 3.544, 6.117], [3.386, 8.727, 9.586], [9.679, 10.195, 7.972], [1.74, 7.765, 19.713], [2.812, 2.504, 22.516], [0.086, 2.496, 22.71], [4.216, 7.745, 23.006], [2.844, 0.747, 24.467], [8.095, 0.748, 24.467], [10.347, 0.784, 18.834], [7.634, 7.986, 14.931], [0.08, 5.992, 22.715], [8.09, 4.246, 24.481], [1.371, 0.498, 20.146], [1.757, 4.916, 17.063], [9.326, 5.449, 18.471], [3.875, 2.716, 18.938], [9.463, 4.242, 23.006], [2.84, 4.244, 24.476], [0.405, 0.741, 24.525], [9.324, 7.712, 20.82], [2.803, 5.99, 22.518], [4.062, 7.752, 20.913], [8.053, 5.99, 22.52], [8.23, 5.943, 20.417], [8.062, 2.506, 22.52], [0.086, 9.49, 22.707], [6.274, 2.256, 19.756], [6.321, 9.849, 19.678], [1.553, 2.495, 24.098], [8.092, 7.743, 24.471], [3.899, 4.265, 20.923], [5.651, 7.75, 24.536], [2.463, 2.629, 20.26], [7.57, 9.917, 16.781], [9.67, 7.605, 16.968], [6.871, 4.407, 20.732], [4.216, 4.246, 23.005], [6.804, 2.498, 24.103], [5.332, 9.495, 22.714], [4.213, 6.013, 18.906], [9.08, 0.747, 20.796], [5.739, 3.969, 17.492], [6.854, 7.623, 20.671], [3.952, 0.857, 17.197], [4.937, 3.681, 14.914], [0.401, 7.744, 24.53], [5.367, 4.198, 19.435], [5.656, 0.746, 24.528], [9.468, 7.741, 23.003], [5.649, 4.246, 24.534], [8.099, 9.334, 20.413], [4.222, 0.748, 23.002], [2.84, 7.743, 24.473], [6.8, 5.996, 24.106], [5.337, 2.499, 22.713], [8.088, 2.665, 20.463], [5.329, 5.998, 22.719], [2.712, 9.427, 20.366], [2.81, 9.494, 22.517], [2.688, 6.088, 20.329], [5.475, 7.823, 19.286], [9.346, 4.236, 20.914], [1.552, 9.491, 24.098], [7.437, 2.74, 14.63], [8.062, 9.494, 22.518], [5.048, 0.832, 18.952], [0.398, 4.242, 24.532], [9.473, 0.743, 23.0], [6.802, 9.495, 24.1], [3.908, 0.78, 20.771], [6.867, 8.098, 17.604], [1.548, 5.99, 24.102], [8.822, 9.887, 18.536], [0.98, 8.484, 16.649], [7.577, 5.513, 15.946], [9.872, 3.487, 16.442], [0.644, 10.271, 17.272], [8.464, 0.231, 15.235], [8.695, 2.632, 12.123], [1.081, 2.462, 18.565], [0.32, 4.116, 17.868], [6.66, 1.006, 17.445], [7.56, 2.956, 16.782], [6.454, 6.668, 14.324], [6.892, 6.005, 18.794], [4.959, 6.549, 15.329], [4.055, 9.364, 18.888], [0.984, 8.22, 14.735], [1.535, 4.507, 19.914], [7.162, 9.786, 13.529], [4.056, 4.816, 16.41], [3.972, 10.119, 15.902], [8.98, 2.397, 18.659], [8.114, 6.599, 17.289], [9.573, 1.775, 13.715], [6.744, 5.03, 13.464], [2.984, 8.628, 16.494], [5.768, 9.723, 15.614]]}, "structure_after_r2SCAN": {"cell_angstrom": [10.5, 10.5, 30.0], "elements": "O Si O O Si O O O O O O O Si Si O O Si Si O O Si O O O O O O Si Si O Si Si O Si Si Si O Si O O O Si Si O O O O O Si Si O O Si Si O O O O O O Si O O O O Si O O O O Si O O O O Hf O O Hf O O O O O O O Hf O O O O O O Hf O O O O Hf O O O Hf Hf O O Hf Hf O O O O O O O O Hf O Hf O Hf Hf O Hf O Hf O Hf O Hf Hf O Hf O O Hf O Hf Hf O O Hf O Hf O O O O O O Nb O Y Nb O O O O O Y Y Nb O Nb Y O O O", "tags": "111010100010011100000100100111111011000101011111000100100001010010110010122222112211112221212122112212111122211111121222122221212111212122211211111111111111111111111111", "positions_angstrom": [[2.332, 5.31, 10.464], [3.856, 0.088, 12.823], [3.128, 0.801, 11.582], [10.174, 3.996, 5.464], [5.726, 3.062, 10.969], [6.128, 1.006, 5.942], [5.561, 1.581, 10.321], [4.032, 7.667, 8.566], [0.287, 7.834, 7.78], [8.171, 8.088, 8.13], [5.88, 2.802, 12.544], [9.475, 1.37, 5.856], [5.433, 10.312, 6.837], [3.072, 4.025, 9.76], [9.811, 8.785, 10.147], [1.166, 2.248, 12.59], [9.619, 8.668, 8.53], [2.504, 10.096, 7.098], [2.319, 4.42, 5.843], [2.261, 8.677, 6.296], [0.765, 8.012, 6.236], [6.763, 7.114, 10.152], [1.303, 0.606, 6.725], [10.314, 9.224, 5.625], [9.084, 10.418, 12.242], [5.412, 8.695, 6.519], [7.575, 3.194, 5.766], [1.812, 8.323, 13.367], [6.486, 3.592, 13.792], [4.452, 3.933, 10.59], [5.588, 7.675, 11.131], [8.49, 2.915, 10.51], [9.789, 3.824, 10.036], [4.936, 7.294, 7.262], [2.787, 6.601, 11.328], [1.759, 1.634, 11.241], [6.409, 2.52, 8.069], [6.594, 1.3, 9.13], [6.242, 6.45, 7.709], [2.169, 2.699, 10.042], [8.523, 5.543, 8.688], [10.298, 9.805, 11.346], [10.264, 0.127, 6.509], [8.109, 1.489, 9.72], [2.092, 6.793, 12.794], [5.434, 10.52, 12.772], [4.424, 6.594, 11.486], [6.388, 7.934, 12.579], [9.132, 2.937, 6.173], [0.816, 5.0, 6.097], [6.099, 10.469, 8.319], [2.357, 7.94, 10.494], [6.217, 2.586, 6.443], [9.75, 4.507, 8.562], [0.646, 8.977, 12.462], [9.269, 3.171, 7.777], [0.504, 5.069, 7.695], [4.152, 6.164, 6.385], [0.719, 6.55, 5.532], [4.763, 8.982, 10.529], [3.755, 4.588, 6.616], [3.212, 9.116, 13.118], [2.544, 9.824, 8.69], [3.454, 4.271, 8.179], [3.484, 0.915, 14.246], [7.463, 6.754, 8.701], [7.082, 3.772, 10.409], [0.681, 0.513, 10.693], [3.888, 0.28, 6.696], [4.923, 3.544, 6.117], [3.409, 8.744, 9.58], [9.679, 10.195, 7.972], [2.252, 8.677, 19.057], [3.309, 3.487, 22.168], [0.583, 3.479, 22.363], [4.713, 8.729, 22.658], [3.341, 1.73, 24.119], [8.593, 1.731, 24.12], [10.872, 1.655, 18.591], [7.696, 8.277, 14.917], [0.577, 6.976, 22.367], [8.587, 5.23, 24.134], [1.801, 1.369, 19.955], [2.142, 5.763, 16.888], [9.721, 6.211, 18.054], [4.305, 3.822, 18.55], [9.96, 5.226, 22.659], [3.337, 5.228, 24.129], [0.902, 1.724, 24.178], [9.814, 8.682, 20.474], [3.3, 6.973, 22.171], [4.448, 8.779, 20.565], [8.55, 6.974, 22.173], [8.768, 6.905, 19.989], [8.56, 3.49, 22.173], [0.583, 10.474, 22.36], [6.711, 3.248, 19.534], [6.775, 10.83, 19.341], [2.05, 3.478, 23.751], [8.59, 8.727, 24.124], [4.412, 5.238, 20.595], [6.148, 8.734, 24.188], [2.949, 3.641, 19.964], [7.908, 10.816, 16.68], [9.897, 8.508, 16.853], [7.412, 5.413, 20.392], [4.713, 5.23, 22.658], [7.302, 3.482, 23.755], [5.829, 10.478, 22.367], [4.731, 6.998, 18.687], [9.567, 1.711, 20.481], [6.252, 4.792, 17.236], [7.329, 8.553, 20.282], [4.26, 1.936, 16.906], [5.29, 3.645, 14.859], [0.898, 8.727, 24.183], [5.907, 5.25, 19.112], [6.153, 1.73, 24.181], [9.965, 8.725, 22.656], [6.146, 5.23, 24.187], [8.536, 10.289, 20.095], [4.719, 1.732, 22.655], [3.338, 8.727, 24.126], [7.297, 6.979, 23.759], [5.834, 3.482, 22.366], [8.574, 3.63, 20.125], [5.826, 6.982, 22.372], [3.221, 10.423, 19.974], [3.307, 10.477, 22.17], [3.178, 7.032, 19.987], [5.918, 8.77, 18.928], [9.852, 5.2, 20.562], [2.049, 10.474, 23.751], [7.846, 3.055, 14.517], [8.559, 10.477, 22.171], [5.527, 1.878, 18.588], [0.895, 5.226, 24.185], [9.97, 1.726, 22.653], [7.3, 10.479, 23.753], [4.351, 1.761, 20.39], [7.183, 9.025, 17.311], [2.046, 6.974, 23.755], [9.274, 10.848, 18.272], [1.513, 9.019, 16.839], [8.051, 6.005, 15.605], [10.414, 4.198, 16.08], [1.235, 10.908, 17.234], [8.847, 0.507, 15.021], [8.7, 2.641, 12.041], [1.568, 3.345, 18.359], [0.657, 4.929, 17.549], [7.079, 1.999, 17.196], [8.103, 3.878, 16.496], [6.656, 6.744, 14.201], [7.359, 6.925, 18.384], [5.18, 6.536, 15.159], [4.548, 10.389, 18.475], [1.391, 8.39, 14.927], [2.021, 5.456, 19.733], [7.314, 9.988, 13.459], [4.275, 4.688, 16.295], [4.288, 10.922, 15.837], [9.484, 3.301, 18.344], [8.379, 7.494, 16.755], [9.802, 1.93, 13.548], [6.851, 5.135, 13.277], [3.432, 9.355, 16.367], [6.086, 10.588, 15.523]]}, "run_times": ["melt and quench of 2 cells with the learned potential PET-MAD, 64 runs (168 atoms): 2,430 to 6,181 s each on 4 vCPUs (AMD EPYC, Intel Xeon).", "r²SCAN relaxation, 128 runs (168 atoms): 105 to 1,023 s each on 16 vCPUs (AMD EPYC, Intel Xeon).", "HSE06 single point, 4 runs (168 atoms): 433 to 1,474 s each on 16 vCPUs (AMD EPYC, Intel Xeon)."]}